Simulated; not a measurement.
{"formula": "Ba9Ca3La4Fe8O30", "space_group": "P1", "property": "band gap and magnetic moments under pressure", "method": {"name": "r²SCAN+U (U = 2.5 eV on Fe), from cells of slightly less and more volume with the shape and atoms relaxed, at 0 K", "program": "dft", "known_error": "In our tests of r²SCAN on nine mostly stiff crystals without moments, the gap's dE/d ln V was on average 1.0 eV from the measured one and its dE/dP 7 meV per GPa, though a soft crystal's error per GPa can be many times that, and those tests say nothing of a magnet's slopes."}, "notes": ["The remaining notes are on the crystal's structure and ground state.", "In our tests on oxides, the gap in r²SCAN with a U missed measured ones by 0.5 eV on average, and was about as often too wide as too narrow.", "r²SCAN+U can choose the wrong magnetic order, or give one to a crystal that really has none."], "caution": "Some of these results are doubtful; see the notes after them.", "structure": {"cell": {"a": 6.98, "b": 11.68, "c": 11.692, "alpha": 119.92, "beta": 90.1, "gamma": 89.92}, "sites": [["Ba", "1a", 0, 0, 0], ["Ba", "1a", 0.001, 0.5261, 0.5285], ["Ba", "1a", 0.3073, 0.845, 0.6868], ["Ba", "1a", 0.4798, 0.8412, 0.1767], ["Ba", "1a", 0.4815, 0.3434, 0.6849], ["Ba", "1a", 0.4835, 0.3402, 0.1737], ["Ba", "1a", 0.7995, 0.5031, 0.0075], ["Ba", "1a", 0.817, 0.1766, 0.3469], ["Ba", "1a", 0.9962, 0.0063, 0.524], ["Ca", "1a", 0.1677, 0.6554, 0.8689], ["Ca", "1a", 0.3134, 0.1764, 0.3479], ["Ca", "1a", 0.6604, 0.1353, 0.8276], ["La", "1a", 0.1553, 0.2203, 0.8696], ["La", "1a", 0.1546, 0.6538, 0.3022], ["La", "1a", 0.6572, 0.6977, 0.8265], ["La", "1a", 0.655, 0.6983, 0.3921], ["Fe", "1a", 0.3451, 0.5109, 0.0103], ["Fe", "1a", 0.4817, 0.5277, 0.5247], ["Fe", "1a", 0.4856, 0.0011, 0.5274], ["Fe", "1a", 0.4865, 0.9999, 0.9927], ["Fe", "1a", 0.8463, 0.8478, 0.6853], ["Fe", "1a", 0.986, 0.3491, 0.172], ["Fe", "1a", 0.9885, 0.353, 0.6994], ["Fe", "1a", 0.9889, 0.8248, 0.1696], ["O", "1a", -0.0017, 0.0073, 0.7634], ["O", "1a", 0.108, 0.2674, 0.2534], ["O", "1a", 0.1071, 0.2693, 0.5347], ["O", "1a", 0.1105, 0.9882, 0.2537], ["O", "1a", 0.1573, 0.4252, 0.1003], ["O", "1a", 0.1586, 0.4301, 0.8467], ["O", "1a", 0.1588, 0.678, 0.0951], ["O", "1a", 0.3408, 0.1099, 0.6758], ["O", "1a", 0.3436, 0.1093, 0.9513], ["O", "1a", 0.3459, 0.5741, 0.6787], ["O", "1a", 0.3483, 0.5731, 0.4134], ["O", "1a", 0.3509, 0.845, 0.4152], ["O", "1a", 0.3504, 0.8451, 0.9477], ["O", "1a", 0.4854, 0.343, 0.9303], ["O", "1a", 0.487, 0.5938, 0.1811], ["O", "1a", 0.4952, 0.593, 0.9317], ["O", "1a", 0.5517, 0.0879, 0.1694], ["O", "1a", 0.5574, 0.0861, 0.4372], ["O", "1a", 0.5501, 0.3522, 0.4355], ["O", "1a", 0.6635, 0.6698, 0.5936], ["O", "1a", 0.665, 0.9302, 0.8497], ["O", "1a", 0.6657, 0.9298, 0.5978], ["O", "1a", 0.8366, 0.4974, 0.7303], ["O", "1a", 0.8352, 0.7969, 0.0277], ["O", "1a", 0.846, 0.2373, 0.0208], ["O", "1a", 0.8485, 0.5024, 0.2876], ["O", "1a", 0.8519, 0.239, 0.7394], ["O", "1a", 0.8538, 0.7873, 0.2868], ["O", "1a", 0.9876, 0.7592, 0.7656], ["O", "1a", 0.9898, 0.7599, 0.5153]], "relaxed_in": "r²SCAN+U (U = 2.5 eV on Fe)", "starting_structure": "a calculated one from the Materials Project"}, "values": {"gap_slope_with_pressure_meV_per_GPa": -15.4, "gap_slope_with_log_volume_eV": 1.52, "least_direct_gap_slope_with_log_volume_eV": null, "log_moment_slope_with_log_volume": 0.07, "hydrostatic_bulk_modulus_GPa": 98.5}, "ground_state": {"method": "r²SCAN+U", "program": "dft", "energy_above_hull_meV_per_atom": 0, "band_gap_eV": 2.74, "magnetic_order": "ferrimagnetic", "kind_of_order_is_decided_in_this_method": false}, "notes_on_the_results": {"notes": ["With 2% less and more volume (steps of 0.02 in ln V), and the shape and atoms relaxed, in the same magnetic order, the pressure changes by +2.07 and −1.87 GPa, which is a bulk modulus of 98.5 GPa. Each 1% of volume changes a by 0.43%, b by 0.28% and c by 0.28%, and the angles too.", "The r²SCAN+U gap changes by −31 meV when squeezed and by +30 meV when stretched, so dE/d ln V is 1.52 eV and dE/dP is −15.4 meV per GPa.", "The least direct gap changes by −57 meV when squeezed and by +11 meV when stretched. Those make no single slope. The squeezed side alone gives a dE/d ln V of 2.87 eV and the stretched side 0.53, and neither counts as a result.", "The integral of the spin density's size, which is 0.73 μB per atom, changes by −0.15% when squeezed and by +0.15% when stretched, so d ln m/d ln V is 0.07. The net moment doesn't change.", "The remaining notes are on the crystal's structure and ground state.", "The magnetic order is undecided, since the lowest states are too close to rank with confidence.", "The gap depends on the order: in r²SCAN+U and on the same k-points, another state, with opposed spins and no net moment, has a gap that is 0.05 eV wider."]}, "run_times": {"this_property": ["r²SCAN+U relaxation in a fixed cell, 9 runs (54 atoms, 60 k-points, spin-polarised): from 6.0 min (3 steps) to 12 min (5 steps) on 16 vCPUs (Intel Xeon), summing to 89 min.", "r²SCAN+U single point with band energies, 3 runs (54 atoms, 60 k-points, spin-polarised): from 5.0 min to 7.5 min (both of those: bands at 57 k-points) on 16 vCPUs (Intel Xeon), summing to 19 min.", "Together these used 29 vCPU-hours."]}}